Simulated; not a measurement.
{"material": "amorphous Ge₃₆P₁₁Se₅₃", "family": "selector and phase-change alloys", "design": {"base": "Se", "second": "P", "second_percent": 11, "third": "Ge", "third_percent": 36, "fourth": null, "fourth_percent": 0}, "nominal_atomic_percent": {"Ge": 36.0, "P": 11.0, "Se": 53.0}, "method": "A learned potential (a NEP) cooled 6 melts of about 100 atoms (starting temperature 1200 K) at 0.7 K/ps, under 0.3 GPa, and another, PET-MAD, annealed them. r²SCAN+rVV10 then relaxed each glass's atoms and volume at 0 K. The melts were cooled under a load, which was chosen to bring six trial glasses near their measured densities. So fast a quench leaves more disorder than a real glass has, and the composition may really crystallise or unmix. VASP then calculated the cells in r²SCAN+rVV10 at one k-point, without spin. A cell counts as relaxed if no force is over 0.15 eV/Å. A learned potential proposes how the ions follow a strain or a field, and directions in which it slides are pinned. That can leave one cell's modulus a fifth too high. The moduli are Voigt's averages, an upper bound. Neighbours are counted within 0.4 Å of the sum of their covalent radii but not across four-membered rings, and their means are over the atoms. The mean bond length averages each kind of bond's median. The formation energy is from the elements' crystals and molecules, whose runs had their own cutoff and k-meshes, with no correction. The electrons' responses are plain r²SCAN's. The spectrum is of independent electrons on a finer mesh, with the empty bands raised by HSE06's shift. Tauc's line is fitted where α is 100,000 to 400,000 per cm. The index is at 1550 nm, from that spectrum alone. The index leaves out the defects' absorption, below the Tauc gap or under 0.25 eV in r²SCAN. A nearly gapless cell's index can be a fifth from the others'.", "check_against_measurements": {"summary": "Against measurements on chalcogenide films and glasses, this method's mean error, and its root-mean-square error in a change, were: density 3% low and 4% (32 cases, and 1 with no value); Young's modulus 14% low and 20% (32 cases); index 7% high and 11% (18 cases); dielectric constant κ 4% high and 24% (8 cases, and 2 with no value); Tauc gap 22% low and 29% (27 cases). Over amorphous materials of all sorts, they were 1% high and 2% for 50 bond lengths, and 1% high and 13% for 53 coordination numbers. Between like materials the Tauc gap did no better than predicting no change. There were too few cases to judge dielectric constant κ. No formation energy or thermal conductivity was compared.", "properties": {"density": {"bar": "met", "least_change_taken_as_resolved": "10%"}, "Young's modulus": {"bar": "missed, with an error in a change of 20%, against a bar of 13% and 44% for predicting no change", "least_change_taken_as_resolved": "22%"}, "refractive index": {"bar": "missed, with an error in a change of 11%, against a bar of 3.5% and 22% for predicting no change", "least_change_taken_as_resolved": "13%"}, "mean bond length": {"bar": "missed, with an error in a change of 2.7% among films, against a bar of 2% and 22% for predicting no change", "least_change_taken_as_resolved": "4%"}, "mean coordination number": {"bar": "missed, with an error in a change of 13% (15% among films), against a bar of 10% and 69% for predicting no change", "least_change_taken_as_resolved": "17%"}}, "failed": {"Tauc gap, between like materials": "an error in a change of 29%, against a bar of 9% and 24% for predicting no change"}}, "remarks": ["Tauc's line is fitted to the cells' mean r²SCAN spectrum of independent electrons, raised by that much, where α is 100,000 to 400,000 cm⁻¹."], "density_g_per_cm3": {"mean": 4.275, "standard_error": 0.034, "cells": 6}, "youngs_modulus_gpa": {"mean": 21.93, "standard_error": 1.663, "cells": 6}, "refractive_index": {"mean": 2.925, "standard_error": 0.071, "cells": 4}, "static_dielectric_constant": {"mean": 13.093, "standard_error": 1.156, "cells": 4}, "tauc_gap_ev": {"mean": 1.201, "standard_error": 0.091, "cells": 4}, "mean_coordination": {"mean": 2.814, "standard_error": 0.02, "cells": 6}, "mean_bond_length_angstrom": {"mean": 2.39, "standard_error": 0.003, "cells": 6}, "formation_energy_ev_per_atom": {"mean": -0.124, "standard_error": 0.002, "cells": 6}, "reuss_lower_bound_on_youngs_modulus_gpa": 18.921, "neighbours": {"Ge": {"Ge": {"number": 0.288, "median_distance_angstrom": 2.556}, "P": {"number": 0.395, "median_distance_angstrom": 2.402}, "Se": {"number": 2.963, "median_distance_angstrom": 2.401}}, "P": {"Ge": {"number": 1.288, "median_distance_angstrom": 2.402}, "P": {"number": 1.455, "median_distance_angstrom": 2.22}, "Se": {"number": 0.591, "median_distance_angstrom": 2.257}}, "Se": {"Ge": {"number": 2.016, "median_distance_angstrom": 2.401}, "P": {"number": 0.123, "median_distance_angstrom": 2.257}}}, "spectrum": {"note": "Near and below the gap it includes the defect states that so fast a quench leaves.", "photon_energy_ev": [0.2, 0.7, 1.2, 1.7, 2.2, 2.7, 3.2, 3.7, 4.2], "epsilon_2": [0.0, 0.012, 1.126, 2.03, 3.538, 5.236, 6.703, 7.79, 8.695]}, "notes_on_the_results": {"remarks": ["HSE06's highest filled and lowest empty levels at Γ, which may be a defect's, lie 1.08, 1.29, 1.04, 0.86 eV apart in the cells. It puts the six levels on each side of the gap 0.45 eV further apart, on average, than r²SCAN does.", "The cells' own indices are 2.853, 2.777, 2.957, 3.103, and those cells' mean density is 4.268 g/cm³."]}, "run_times": ["melt and quench on a learned NEP in LAMMPS, and an anneal on PET-MAD-S 1.6, 6 runs (96 to 103 atoms): 901 to 1,675 s each on 4 vCPUs (AMD EPYC, Intel Xeon).", "r²SCAN+rVV10 relaxation in VASP, 6 runs (96 to 103 atoms): 816 to 1,616 s each on 16 vCPUs (AMD EPYC).", "r²SCAN response to a field in VASP, 4 runs (96 to 103 atoms): 1,858 to 2,542 s each on 16 vCPUs (AMD EPYC).", "r²SCAN+rVV10 force constants in VASP, 4 runs (96 to 103 atoms): 460 to 712 s each on 16 vCPUs (AMD EPYC, Intel Xeon).", "r²SCAN+rVV10 elastic constants in VASP, 6 runs (96 to 103 atoms): 771 to 1,287 s each on 16 vCPUs (AMD EPYC, Intel Xeon).", "HSE06 levels in VASP, 4 runs (96 to 103 atoms): 156 to 325 s each on 16 vCPUs (AMD EPYC, Intel Xeon).", "r²SCAN optical spectrum in VASP, 4 runs (96 to 103 atoms): 366 to 934 s each on 16 vCPUs (AMD EPYC, Intel Xeon)."]}